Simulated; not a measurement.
{"material": "amorphous Nb₀.₆Hf₀.₄O₁.₄N₀.₆ on 4H-SiC", "family": "amorphous insulators on GaN and silicon carbide", "design": {"channel": "4H-SiC", "host": "Nb", "guest": "Hf", "share": 0.4, "nitrogen": 0.3}, "what": "one periodic stack of partly crystallised Nb₀.₆Hf₀.₄O₁.₄N₀.₆ and 4H-SiC(0001), with two interfaces", "formula": "Hf13Nb19C120H24N23O51Si120", "method": "Quenched from the melt with the learned potential PET-MAD, and partly relaxed in r²SCAN with the channel's inner planes held. The barriers use this stack's line-up, HSE06 edges for the channel, and dielectric-dependent PBE0 edges for the vibrating glass. The channel is two mirrored halves, whose backs are capped with hydrogen and face each other across a gap.", "check_against_measurements": {"summary": "Barriers for holes were compared with 18 photoemission values from three groups, mostly of simple oxides on GaN. A change of insulator within one group's values was 0.63 eV off, against 1.03 eV for predicting no change, but among the metal oxides alone it was hardly better than predicting no change. Barriers for electrons failed the same check (1.6 eV off, no better than no change), and oxynitrides, the interface's own dipole and the other properties are unchecked.", "properties": {"barrier for holes": {"bar": "missed, with an error in a change of 0.63 eV, where 0.5 was allowed and predicting no change gives 1.03", "least_change_taken_as_resolved": "0.65 eV"}}, "failed": {"barrier for electrons": "an error in a change of 1.63 eV, against a bar of 0.50 and 1.60 for predicting no change"}}, "known_limit": "Against 12 measured cases on GaN and SiC, ten of this method's conduction edges were within about 0.8 eV, as often high as low. MgO's was about 3 eV too low, and that of an oxide of Al and Ti 1.5 eV too high. So a change in the barrier for electrons between insulators was no better than predicting none.", "caveats": ["By our own rule, a cell is partly crystallised if its cations' strongest Bragg peak is over half a perfect crystal's. Glassy ones have 0.15 to 0.4 of it, and some lie between.", "The hybrid's gaps of these glasses can miss those of real films by about 2 eV either way. Silica's is 9.9 eV against a measured 8.9 (Afanas'ev and Stesmans, 2000), and MgO's barriers on GaN are 2.3 eV for holes and 0.1 for electrons, against a measured 1.2 and 2.8 (Supardan and colleagues, 2019)."], "quench_ps": 13.8, "partly_crystallised": true, "strongest_bragg_peak_of_the_cations": 0.573, "barriers_ev": {"electrons": -0.607, "holes": 0.886}, "r2scan_gap_at_one_k_point_ev": 1.846, "largest_force_left_ev_angstrom": 0.101, "structure_from_learned_potential": {"lattice_angstrom": [[9.228, 5.328, 0.0], [-9.228, 5.328, 0.0], [0.0, 0.0, 43.412]], "sites_fractional": [["Si", 0.0004, 0.5056, 0.6314], ["Si", 0.165, 0.8318, 0.6299], ["Si", 0.9995, 0.0044, 0.6318], ["Si", 0.1677, 0.3355, 0.6334], ["Si", 0.3337, 0.6709, 0.6322], ["Si", 0.3306, 0.1661, 0.632], ["Si", 0.4969, 0.4979, 0.6333], ["Si", 0.667, 0.8361, 0.6302], ["Si", 0.5034, 0.0031, 0.6314], ["Si", 0.667, 0.3334, 0.6295], ["Si", 0.8308, 0.6714, 0.6302], ["Si", 0.8324, 0.1725, 0.6316], ["C", 0.167, 0.6677, 0.6163], ["C", 0.3339, 0.001, 0.6177], ["C", 0.1666, 0.1684, 0.6172], ["C", 0.3332, 0.5025, 0.6182], ["C", 0.5001, 0.8361, 0.6165], ["C", 0.498, 0.3325, 0.6174], ["C", 0.6624, 0.666, 0.6168], ["C", 0.8343, 0.0044, 0.617], ["C", 0.666, 0.1676, 0.6158], ["C", 0.833, 0.5034, 0.6165], ["C", 1.0, 0.8373, 0.6168], ["C", 0.0015, 0.3378, 0.6177], ["Si", 0.1668, 0.6664, 0.5731], ["Si", 0.3338, 0.0006, 0.5735], ["Si", 0.1667, 0.1672, 0.5736], ["Si", 0.3333, 0.5006, 0.5742], ["Si", 0.4998, 0.8337, 0.5732], ["Si", 0.4992, 0.3333, 0.5736], ["Si", 0.6652, 0.6661, 0.5733], ["Si", 0.8339, 0.0011, 0.5734], ["Si", 0.6665, 0.1663, 0.5729], ["Si", 0.8334, 0.5005, 0.5731], ["Si", 0.0, 0.8343, 0.5732], ["Si", 0.0007, 0.3343, 0.5739], ["C", 0.1667, 0.5, 0.5589], ["C", 0.3333, 0.8333, 0.5589], ["C", 0.1667, 1.0, 0.5589], ["C", 0.3333, 0.3333, 0.5589], ["C", 0.5, 0.6667, 0.5589], ["C", 0.5, 0.1667, 0.5589], ["C", 0.6667, 0.5, 0.5589], ["C", 0.8333, 0.8333, 0.5589], ["C", 0.6667, 1.0, 0.5589], ["C", 0.8333, 0.3333, 0.5589], ["C", 0.0, 0.6667, 0.5589], ["C", 0.0, 0.1667, 0.5589], ["Si", 0.1667, 0.5, 0.5153], ["Si", 0.3333, 0.8333, 0.5153], ["Si", 0.1667, 1.0, 0.5153], ["Si", 0.3333, 0.3333, 0.5153], ["Si", 0.5, 0.6667, 0.5153], ["Si", 0.5, 0.1667, 0.5153], ["Si", 0.6667, 0.5, 0.5153], ["Si", 0.8333, 0.8333, 0.5153], ["Si", 0.6667, 1.0, 0.5153], ["Si", 0.8333, 0.3333, 0.5153], ["Si", 0.0, 0.6667, 0.5153], ["Si", 0.0, 0.1667, 0.5153], ["C", 0.1667, 0.6667, 0.5007], ["C", 0.3333, 0.0, 0.5007], ["C", 0.1667, 0.1667, 0.5007], ["C", 0.3333, 0.5, 0.5007], ["C", 0.5, 0.8333, 0.5007], ["C", 0.5, 0.3333, 0.5007], ["C", 0.6667, 0.6667, 0.5007], ["C", 0.8333, 0.0, 0.5007], ["C", 0.6667, 0.1667, 0.5007], ["C", 0.8333, 0.5, 0.5007], ["C", 0.0, 0.8333, 0.5007], ["C", 0.0, 0.3333, 0.5007], ["Si", 0.1667, 0.6667, 0.4572], ["Si", 0.3333, 0.0, 0.4572], ["Si", 0.1667, 0.1667, 0.4572], ["Si", 0.3333, 0.5, 0.4572], ["Si", 0.5, 0.8333, 0.4572], ["Si", 0.5, 0.3333, 0.4572], ["Si", 0.6667, 0.6667, 0.4572], ["Si", 0.8333, 0.0, 0.4572], ["Si", 0.6667, 0.1667, 0.4572], ["Si", 0.8333, 0.5, 0.4572], ["Si", 0.0, 0.8333, 0.4572], ["Si", 0.0, 0.3333, 0.4572], ["C", 1.0, 0.5, 0.4429], ["C", 0.1667, 0.8333, 0.4429], ["C", 0.0, 0.0, 0.4429], ["C", 0.1667, 0.3333, 0.4429], ["C", 0.3333, 0.6667, 0.4429], ["C", 0.3333, 0.1667, 0.4429], ["C", 0.5, 0.5, 0.4429], ["C", 0.6667, 0.8333, 0.4429], ["C", 0.5, 1.0, 0.4429], ["C", 0.6667, 0.3333, 0.4429], ["C", 0.8333, 0.6667, 0.4429], ["C", 0.8333, 0.1667, 0.4429], ["Si", 1.0, 0.5, 0.3993], ["Si", 0.1667, 0.8333, 0.3993], ["Si", 0.0, 0.0, 0.3993], ["Si", 0.1667, 0.3333, 0.3993], ["Si", 0.3333, 0.6667, 0.3993], ["Si", 0.3333, 0.1667, 0.3993], ["Si", 0.5, 0.5, 0.3993], ["Si", 0.6667, 0.8333, 0.3993], ["Si", 0.5, 1.0, 0.3993], ["Si", 0.6667, 0.3333, 0.3993], ["Si", 0.8333, 0.6667, 0.3993], ["Si", 0.8333, 0.1667, 0.3993], ["C", 0.1667, 0.6667, 0.3847], ["C", 0.3333, 0.0, 0.3847], ["C", 0.1667, 0.1667, 0.3847], ["C", 0.3333, 0.5, 0.3847], ["C", 0.5, 0.8333, 0.3847], ["C", 0.5, 0.3333, 0.3847], ["C", 0.6667, 0.6667, 0.3847], ["C", 0.8333, 0.0, 0.3847], ["C", 0.6667, 0.1667, 0.3847], ["C", 0.8333, 0.5, 0.3847], ["C", 0.0, 0.8333, 0.3847], ["C", 0.0, 0.3333, 0.3847], ["H", 0.1667, 0.6667, 0.3601], ["H", 0.3333, 0.0, 0.3601], ["H", 0.1667, 0.1667, 0.3601], ["H", 0.3333, 0.5, 0.3601], ["H", 0.5, 0.8333, 0.3601], ["H", 0.5, 0.3333, 0.3601], ["H", 0.6667, 0.6667, 0.3601], ["H", 0.8333, 0.0, 0.3601], ["H", 0.6667, 0.1667, 0.3601], ["H", 0.8333, 0.5, 0.3601], ["H", 0.0, 0.8333, 0.3601], ["H", 0.0, 0.3333, 0.3601], ["Si", 0.998, 0.5065, 0.9979], ["Si", 0.1688, 0.836, 0.999], ["Si", 0.9987, 0.002, 0.0016], ["Si", 0.1665, 0.3358, 0.0005], ["Si", 0.334, 0.668, 0.9992], ["Si", 0.3306, 0.1652, 0.9997], ["Si", 0.4972, 0.5009, 0.0006], ["Si", 0.6658, 0.837, 0.9995], ["Si", 0.499, 0.0032, 0.9998], ["Si", 0.6667, 0.3357, 0.0004], ["Si", 0.8279, 0.6626, 0.0021], ["Si", 0.8304, 0.169, 0.9993], ["C", 0.1669, 0.6686, 0.0136], ["C", 0.3326, 0.0009, 0.0148], ["C", 0.1663, 0.1685, 0.0147], ["C", 0.3321, 0.5019, 0.0152], ["C", 0.4996, 0.8359, 0.0138], ["C", 0.4983, 0.3338, 0.0139], ["C", 0.6637, 0.6694, 0.0146], ["C", 0.8313, 0.0025, 0.0145], ["C", 0.665, 0.168, 0.0147], ["C", 0.8326, 0.4994, 0.0156], ["C", 0.9993, 0.8328, 0.0138], ["C", 0.9983, 0.3367, 0.0128], ["Si", 0.1666, 0.6668, 0.0574], ["Si", 0.3333, 0.9999, 0.058], ["Si", 0.167, 0.1671, 0.0581], ["Si", 0.333, 0.5005, 0.0581], ["Si", 0.4998, 0.8337, 0.0576], ["Si", 0.4996, 0.3332, 0.0577], ["Si", 0.6657, 0.6673, 0.0581], ["Si", 0.8326, 0.0005, 0.058], ["Si", 0.6664, 0.1668, 0.0579], ["Si", 0.8336, 0.4994, 0.0584], ["Si", 0.0003, 0.833, 0.0578], ["Si", 0.9995, 0.3342, 0.0572], ["C", 0.1667, 0.5, 0.0724], ["C", 0.3333, 0.8333, 0.0724], ["C", 0.1667, 1.0, 0.0724], ["C", 0.3333, 0.3333, 0.0724], ["C", 0.5, 0.6667, 0.0724], ["C", 0.5, 0.1667, 0.0724], ["C", 0.6667, 0.5, 0.0724], ["C", 0.8333, 0.8333, 0.0724], ["C", 0.6667, 1.0, 0.0724], ["C", 0.8333, 0.3333, 0.0724], ["C", 0.0, 0.6667, 0.0724], ["C", 0.0, 0.1667, 0.0724], ["Si", 0.1667, 0.5, 0.116], ["Si", 0.3333, 0.8333, 0.116], ["Si", 0.1667, 1.0, 0.116], ["Si", 0.3333, 0.3333, 0.116], ["Si", 0.5, 0.6667, 0.116], ["Si", 0.5, 0.1667, 0.116], ["Si", 0.6667, 0.5, 0.116], ["Si", 0.8333, 0.8333, 0.116], ["Si", 0.6667, 1.0, 0.116], ["Si", 0.8333, 0.3333, 0.116], ["Si", 0.0, 0.6667, 0.116], ["Si", 0.0, 0.1667, 0.116], ["C", 0.1667, 0.6667, 0.1305], ["C", 0.3333, 0.0, 0.1305], ["C", 0.1667, 0.1667, 0.1305], ["C", 0.3333, 0.5, 0.1305], ["C", 0.5, 0.8333, 0.1305], ["C", 0.5, 0.3333, 0.1305], ["C", 0.6667, 0.6667, 0.1305], ["C", 0.8333, 0.0, 0.1305], ["C", 0.6667, 0.1667, 0.1305], ["C", 0.8333, 0.5, 0.1305], ["C", 0.0, 0.8333, 0.1305], ["C", 0.0, 0.3333, 0.1305], ["Si", 0.1667, 0.6667, 0.174], ["Si", 0.3333, 0.0, 0.174], ["Si", 0.1667, 0.1667, 0.174], ["Si", 0.3333, 0.5, 0.174], ["Si", 0.5, 0.8333, 0.174], ["Si", 0.5, 0.3333, 0.174], ["Si", 0.6667, 0.6667, 0.174], ["Si", 0.8333, 0.0, 0.174], ["Si", 0.6667, 0.1667, 0.174], ["Si", 0.8333, 0.5, 0.174], ["Si", 0.0, 0.8333, 0.174], ["Si", 0.0, 0.3333, 0.174], ["C", 1.0, 0.5, 0.1884], ["C", 0.1667, 0.8333, 0.1884], ["C", 0.0, 0.0, 0.1884], ["C", 0.1667, 0.3333, 0.1884], ["C", 0.3333, 0.6667, 0.1884], ["C", 0.3333, 0.1667, 0.1884], ["C", 0.5, 0.5, 0.1884], ["C", 0.6667, 0.8333, 0.1884], ["C", 0.5, 1.0, 0.1884], ["C", 0.6667, 0.3333, 0.1884], ["C", 0.8333, 0.6667, 0.1884], ["C", 0.8333, 0.1667, 0.1884], ["Si", 1.0, 0.5, 0.232], ["Si", 0.1667, 0.8333, 0.232], ["Si", 0.0, 0.0, 0.232], ["Si", 0.1667, 0.3333, 0.232], ["Si", 0.3333, 0.6667, 0.232], ["Si", 0.3333, 0.1667, 0.232], ["Si", 0.5, 0.5, 0.232], ["Si", 0.6667, 0.8333, 0.232], ["Si", 0.5, 1.0, 0.232], ["Si", 0.6667, 0.3333, 0.232], ["Si", 0.8333, 0.6667, 0.232], ["Si", 0.8333, 0.1667, 0.232], ["C", 0.1667, 0.6667, 0.2465], ["C", 0.3333, 0.0, 0.2465], ["C", 0.1667, 0.1667, 0.2465], ["C", 0.3333, 0.5, 0.2465], ["C", 0.5, 0.8333, 0.2465], ["C", 0.5, 0.3333, 0.2465], ["C", 0.6667, 0.6667, 0.2465], ["C", 0.8333, 0.0, 0.2465], ["C", 0.6667, 0.1667, 0.2465], ["C", 0.8333, 0.5, 0.2465], ["C", 0.0, 0.8333, 0.2465], ["C", 0.0, 0.3333, 0.2465], ["H", 0.1667, 0.6667, 0.2712], ["H", 0.3333, 0.0, 0.2712], ["H", 0.1667, 0.1667, 0.2712], ["H", 0.3333, 0.5, 0.2712], ["H", 0.5, 0.8333, 0.2712], ["H", 0.5, 0.3333, 0.2712], ["H", 0.6667, 0.6667, 0.2712], ["H", 0.8333, 0.0, 0.2712], ["H", 0.6667, 0.1667, 0.2712], ["H", 0.8333, 0.5, 0.2712], ["H", 0.0, 0.8333, 0.2712], ["H", 0.0, 0.3333, 0.2712], ["N", 0.4523, 0.145, 0.793], ["O", 0.6088, 0.998, 0.7904], ["N", 0.6903, 0.3338, 0.725], ["N", 0.4608, 0.649, 0.9069], ["N", 0.7897, 0.3043, 0.7916], ["O", 0.473, 0.4679, 0.8488], ["O", 0.6768, 0.3387, 0.9626], ["O", 0.8457, 0.2066, 0.729], ["O", 0.4408, 0.6358, 0.7846], ["O", 0.0223, 0.6527, 0.9015], ["O", 0.6692, 0.4955, 0.906], ["Nb", 0.2909, 0.9941, 0.8281], ["O", 0.5854, 0.9975, 0.7257], ["N", 0.1943, 0.9992, 0.8996], ["O", 0.3185, 0.1555, 0.6708], ["Nb", 0.1536, 0.6682, 0.7049], ["Nb", 0.866, 0.9222, 0.9294], ["O", 0.6244, 0.4853, 0.7845], ["Nb", 0.6867, 0.1943, 0.9327], ["N", 0.1605, 0.9947, 0.7866], ["O", 0.9893, 0.0029, 0.9645], ["Hf", 0.7935, 0.9492, 0.8599], ["O", 0.9499, 0.1373, 0.7817], ["O", 0.2744, 0.6309, 0.7304], ["Nb", 0.7989, 0.795, 0.7015], ["Hf", 0.4668, 0.8071, 0.812], ["N", 0.8905, 0.7658, 0.9189], ["Hf", 0.9824, 0.293, 0.8235], ["O", 0.7249, 0.8244, 0.7756], ["Hf", 0.5152, 0.3414, 0.8827], ["Nb", 0.1806, 0.9725, 0.7], ["O", 0.4512, 0.98, 0.8402], ["Hf", 0.9837, 0.1803, 0.6979], ["O", 0.952, 0.6296, 0.7905], ["O", 0.6775, 0.33, 0.6672], ["Nb", 0.168, 0.638, 0.9305], ["O", 0.3196, 0.1446, 0.9622], ["Nb", 0.1443, 0.1784, 0.8684], ["Nb", 0.8422, 0.5532, 0.9303], ["O", 0.8761, 0.9885, 0.7241], ["Nb", 0.615, 0.6391, 0.7586], ["O", 0.9982, 0.529, 0.6693], ["O", 0.4817, 0.4951, 0.9631], ["Hf", 0.3406, 0.5416, 0.8668], ["O", 0.4835, 0.473, 0.6707], ["Nb", 0.1284, 0.1509, 0.7668], ["Hf", 0.8122, 0.5106, 0.6952], ["Hf", 0.331, 0.3328, 0.7009], ["O", 0.995, 0.0941, 0.8377], ["O", 0.8132, 0.166, 0.9614], ["Nb", 0.6842, 0.1814, 0.7016], ["N", 0.1895, 0.5032, 0.9082], ["N", 0.7485, 0.624, 0.7301], ["O", 0.6214, 0.0294, 0.9093], ["O", 0.5213, 0.0095, 0.67], ["O", 0.2717, 0.3086, 0.7896], ["O", 0.5022, 0.0111, 0.9617], ["Nb", 0.3171, 0.0114, 0.9308], ["O", 0.0007, 0.8547, 0.7154], ["N", 0.977, 0.0444, 0.8967], ["N", 0.2599, 0.8724, 0.7228], ["O", 0.6009, 0.3068, 0.8426], ["O", 0.9974, 0.0084, 0.6703], ["Nb", 0.5092, 0.8273, 0.693], ["O", 0.2977, 0.6635, 0.8394], ["Nb", 0.3084, 0.9988, 0.7628], ["N", 0.8194, 0.6799, 0.6694], ["N", 0.3054, 0.1656, 0.8466], ["O", 0.9756, 0.4584, 0.8424], ["O", 0.1863, 0.8474, 0.961], ["Hf", 0.4589, 0.3362, 0.8125], ["O", 0.7772, 0.1349, 0.8423], ["O", 0.7005, 0.8655, 0.9024], ["N", 0.34, 0.6642, 0.9592], ["Hf", 0.0954, 0.6286, 0.8181], ["O", 0.799, 0.6307, 0.9657], ["Hf", 0.2597, 0.4848, 0.7601], ["O", 0.1155, 0.466, 0.7925], ["O", 0.6027, 0.81, 0.8422], ["O", 0.6001, 0.7579, 0.7234], ["N", 0.9823, 0.5709, 0.7275], ["O", 0.1811, 0.3456, 0.963], ["Nb", 0.6454, 0.1746, 0.8165], ["O", 0.2915, 0.8328, 0.7914], ["O", 0.3317, 0.3414, 0.901], ["N", 0.3363, 0.6935, 0.6719], ["Nb", 0.5155, 0.824, 0.927], ["O", 0.6694, 0.8476, 0.9609], ["N", 0.9969, 0.5347, 0.9584], ["Nb", 0.017, 0.8297, 0.8835], ["O", 0.8808, 0.8183, 0.8551], ["O", 0.1612, 0.8254, 0.6677], ["Hf", 0.8092, 0.4774, 0.7644], ["N", 0.1589, 0.3504, 0.8543], ["O", 0.1336, 0.8125, 0.845], ["Hf", 0.7564, 0.0217, 0.7574], ["O", 0.3398, 0.8383, 0.9144], ["N", 0.1452, 0.2893, 0.734], ["O", 0.8064, 0.3542, 0.9107], ["N", 0.1704, 0.3229, 0.6727], ["O", 0.4313, 0.4782, 0.7371], ["N", 0.6655, 0.8374, 0.6699], ["Nb", 0.3311, 0.4721, 0.9347], ["N", 0.8296, 0.1868, 0.6708], ["O", 0.4933, 0.1813, 0.9124], ["N", 0.2661, 0.1285, 0.7325]]}, "structure_after_r2scan": {"lattice_angstrom": [[9.228, 5.328, 0.0], [-9.228, 5.328, 0.0], [0.0, 0.0, 43.412]], "sites_fractional": [["Si", 0.0008, 0.5034, 0.631], ["Si", 0.1652, 0.8298, 0.6298], ["Si", 0.9991, 0.0018, 0.6315], ["Si", 0.1683, 0.3332, 0.6335], ["Si", 0.3344, 0.6691, 0.6321], ["Si", 0.3305, 0.1627, 0.6317], ["Si", 0.4972, 0.4957, 0.6327], ["Si", 0.6677, 0.8344, 0.6299], ["Si", 0.5035, 0.0016, 0.6313], ["Si", 0.6672, 0.3311, 0.6295], ["Si", 0.8319, 0.6696, 0.6301], ["Si", 0.8327, 0.1701, 0.6312], ["C", 0.1674, 0.6661, 0.6163], ["C", 0.334, 0.9986, 0.6176], ["C", 0.1669, 0.1664, 0.6172], ["C", 0.3335, 0.5008, 0.6181], ["C", 0.5006, 0.8348, 0.6165], ["C", 0.4983, 0.3302, 0.6174], ["C", 0.663, 0.6644, 0.6167], ["C", 0.8343, 0.0024, 0.6166], ["C", 0.6661, 0.1659, 0.6157], ["C", 0.8332, 0.5015, 0.6165], ["C", 0.0005, 0.8355, 0.6167], ["C", 0.0021, 0.3361, 0.6177], ["Si", 0.1669, 0.6661, 0.5731], ["Si", 0.3337, 1.0, 0.5735], ["Si", 0.1666, 0.1667, 0.5737], ["Si", 0.3332, 0.5001, 0.5741], ["Si", 0.4999, 0.8335, 0.5732], ["Si", 0.4991, 0.3326, 0.5735], ["Si", 0.6653, 0.6657, 0.5733], ["Si", 0.8337, 0.0007, 0.5733], ["Si", 0.6664, 0.166, 0.5728], ["Si", 0.8334, 0.5003, 0.5731], ["Si", 0.0, 0.834, 0.5732], ["Si", 0.0009, 0.334, 0.5738], ["C", 0.1667, 0.5, 0.5589], ["C", 0.3333, 0.8333, 0.5589], ["C", 0.1667, 1.0, 0.5589], ["C", 0.3333, 0.3333, 0.5589], ["C", 0.5, 0.6667, 0.5589], ["C", 0.5, 0.1667, 0.5589], ["C", 0.6667, 0.5, 0.5589], ["C", 0.8333, 0.8333, 0.5589], ["C", 0.6667, 1.0, 0.5589], ["C", 0.8333, 0.3333, 0.5589], ["C", 0.0, 0.6667, 0.5589], ["C", 0.0, 0.1667, 0.5589], ["Si", 0.1667, 0.5, 0.5153], ["Si", 0.3333, 0.8333, 0.5153], ["Si", 0.1667, 1.0, 0.5153], ["Si", 0.3333, 0.3333, 0.5153], ["Si", 0.5, 0.6667, 0.5153], ["Si", 0.5, 0.1667, 0.5153], ["Si", 0.6667, 0.5, 0.5153], ["Si", 0.8333, 0.8333, 0.5153], ["Si", 0.6667, 1.0, 0.5153], ["Si", 0.8333, 0.3333, 0.5153], ["Si", 0.0, 0.6667, 0.5153], ["Si", 0.0, 0.1667, 0.5153], ["C", 0.1667, 0.6667, 0.5007], ["C", 0.3333, 0.0, 0.5007], ["C", 0.1667, 0.1667, 0.5007], ["C", 0.3333, 0.5, 0.5007], ["C", 0.5, 0.8333, 0.5007], ["C", 0.5, 0.3333, 0.5007], ["C", 0.6667, 0.6667, 0.5007], ["C", 0.8333, 0.0, 0.5007], ["C", 0.6667, 0.1667, 0.5007], ["C", 0.8333, 0.5, 0.5007], ["C", 0.0, 0.8333, 0.5007], ["C", 0.0, 0.3333, 0.5007], ["Si", 0.1667, 0.6667, 0.4572], ["Si", 0.3333, 0.0, 0.4572], ["Si", 0.1667, 0.1667, 0.4572], ["Si", 0.3333, 0.5, 0.4572], ["Si", 0.5, 0.8333, 0.4572], ["Si", 0.5, 0.3333, 0.4572], ["Si", 0.6667, 0.6667, 0.4572], ["Si", 0.8333, 0.0, 0.4572], ["Si", 0.6667, 0.1667, 0.4572], ["Si", 0.8333, 0.5, 0.4572], ["Si", 0.0, 0.8333, 0.4572], ["Si", 0.0, 0.3333, 0.4572], ["C", 1.0, 0.5, 0.4429], ["C", 0.1667, 0.8333, 0.4429], ["C", 0.0, 0.0, 0.4429], ["C", 0.1667, 0.3333, 0.4429], ["C", 0.3333, 0.6667, 0.4429], ["C", 0.3333, 0.1667, 0.4429], ["C", 0.5, 0.5, 0.4429], ["C", 0.6667, 0.8333, 0.4429], ["C", 0.5, 1.0, 0.4429], ["C", 0.6667, 0.3333, 0.4429], ["C", 0.8333, 0.6667, 0.4429], ["C", 0.8333, 0.1667, 0.4429], ["Si", 1.0, 0.5, 0.3993], ["Si", 0.1667, 0.8333, 0.3993], ["Si", 0.0, 0.0, 0.3993], ["Si", 0.1667, 0.3333, 0.3993], ["Si", 0.3333, 0.6667, 0.3993], ["Si", 0.3333, 0.1667, 0.3993], ["Si", 0.5, 0.5, 0.3993], ["Si", 0.6667, 0.8333, 0.3993], ["Si", 0.5, 1.0, 0.3993], ["Si", 0.6667, 0.3333, 0.3993], ["Si", 0.8333, 0.6667, 0.3993], ["Si", 0.8333, 0.1667, 0.3993], ["C", 0.1667, 0.6667, 0.3847], ["C", 0.3333, 0.0, 0.3847], ["C", 0.1667, 0.1667, 0.3847], ["C", 0.3333, 0.5, 0.3847], ["C", 0.5, 0.8333, 0.3847], ["C", 0.5, 0.3333, 0.3847], ["C", 0.6667, 0.6667, 0.3847], ["C", 0.8333, 0.0, 0.3847], ["C", 0.6667, 0.1667, 0.3847], ["C", 0.8333, 0.5, 0.3847], ["C", 0.0, 0.8333, 0.3847], ["C", 0.0, 0.3333, 0.3847], ["H", 0.1667, 0.6667, 0.3601], ["H", 0.3333, 0.0, 0.3601], ["H", 0.1667, 0.1667, 0.3601], ["H", 0.3333, 0.5, 0.3601], ["H", 0.5, 0.8333, 0.3601], ["H", 0.5, 0.3333, 0.3601], ["H", 0.6667, 0.6667, 0.3601], ["H", 0.8333, 0.0, 0.3601], ["H", 0.6667, 0.1667, 0.3601], ["H", 0.8333, 0.5, 0.3601], ["H", 0.0, 0.8333, 0.3601], ["H", 0.0, 0.3333, 0.3601], ["Si", 0.9994, 0.5038, 0.9984], ["Si", 0.1695, 0.8332, 0.9993], ["Si", 0.9989, 0.9993, 0.0016], ["Si", 0.1669, 0.3327, 0.0008], ["Si", 0.335, 0.6646, 0.9993], ["Si", 0.3311, 0.1622, 0.9995], ["Si", 0.4985, 0.4982, 0.0005], ["Si", 0.667, 0.8342, 0.9997], ["Si", 0.5, 0.0016, 0.0001], ["Si", 0.6689, 0.3341, 0.0002], ["Si", 0.828, 0.6599, 0.0022], ["Si", 0.8318, 0.1662, 0.9998], ["C", 0.1684, 0.6666, 0.0137], ["C", 0.3331, 0.9989, 0.0148], ["C", 0.1669, 0.1659, 0.0145], ["C", 0.3331, 0.4991, 0.0152], ["C", 0.5004, 0.8339, 0.0136], ["C", 0.4995, 0.3312, 0.0135], ["C", 0.6642, 0.667, 0.0147], ["C", 0.8322, 0.0, 0.0146], ["C", 0.6663, 0.1665, 0.0147], ["C", 0.8338, 0.4977, 0.0157], ["C", 0.9997, 0.8304, 0.0137], ["C", 0.9994, 0.3343, 0.0131], ["Si", 0.1669, 0.6665, 0.0575], ["Si", 0.3333, 0.9997, 0.058], ["Si", 0.1671, 0.1667, 0.058], ["Si", 0.3332, 0.5001, 0.0582], ["Si", 0.4999, 0.8333, 0.0576], ["Si", 0.4997, 0.3326, 0.0576], ["Si", 0.6657, 0.6669, 0.0581], ["Si", 0.8326, 1.0, 0.058], ["Si", 0.6665, 0.1667, 0.058], ["Si", 0.8337, 0.4991, 0.0584], ["Si", 0.0003, 0.8325, 0.0578], ["Si", 0.9996, 0.3339, 0.0574], ["C", 0.1667, 0.5, 0.0724], ["C", 0.3333, 0.8333, 0.0724], ["C", 0.1667, 1.0, 0.0724], ["C", 0.3333, 0.3333, 0.0724], ["C", 0.5, 0.6667, 0.0724], ["C", 0.5, 0.1667, 0.0724], ["C", 0.6667, 0.5, 0.0724], ["C", 0.8333, 0.8333, 0.0724], ["C", 0.6667, 1.0, 0.0724], ["C", 0.8333, 0.3333, 0.0724], ["C", 0.0, 0.6667, 0.0724], ["C", 0.0, 0.1667, 0.0724], ["Si", 0.1667, 0.5, 0.116], ["Si", 0.3333, 0.8333, 0.116], ["Si", 0.1667, 1.0, 0.116], ["Si", 0.3333, 0.3333, 0.116], ["Si", 0.5, 0.6667, 0.116], ["Si", 0.5, 0.1667, 0.116], ["Si", 0.6667, 0.5, 0.116], ["Si", 0.8333, 0.8333, 0.116], ["Si", 0.6667, 1.0, 0.116], ["Si", 0.8333, 0.3333, 0.116], ["Si", 0.0, 0.6667, 0.116], ["Si", 0.0, 0.1667, 0.116], ["C", 0.1667, 0.6667, 0.1305], ["C", 0.3333, 0.0, 0.1305], ["C", 0.1667, 0.1667, 0.1305], ["C", 0.3333, 0.5, 0.1305], ["C", 0.5, 0.8333, 0.1305], ["C", 0.5, 0.3333, 0.1305], ["C", 0.6667, 0.6667, 0.1305], ["C", 0.8333, 0.0, 0.1305], ["C", 0.6667, 0.1667, 0.1305], ["C", 0.8333, 0.5, 0.1305], ["C", 0.0, 0.8333, 0.1305], ["C", 0.0, 0.3333, 0.1305], ["Si", 0.1667, 0.6667, 0.174], ["Si", 0.3333, 0.0, 0.174], ["Si", 0.1667, 0.1667, 0.174], ["Si", 0.3333, 0.5, 0.174], ["Si", 0.5, 0.8333, 0.174], ["Si", 0.5, 0.3333, 0.174], ["Si", 0.6667, 0.6667, 0.174], ["Si", 0.8333, 0.0, 0.174], ["Si", 0.6667, 0.1667, 0.174], ["Si", 0.8333, 0.5, 0.174], ["Si", 0.0, 0.8333, 0.174], ["Si", 0.0, 0.3333, 0.174], ["C", 1.0, 0.5, 0.1884], ["C", 0.1667, 0.8333, 0.1884], ["C", 0.0, 0.0, 0.1884], ["C", 0.1667, 0.3333, 0.1884], ["C", 0.3333, 0.6667, 0.1884], ["C", 0.3333, 0.1667, 0.1884], ["C", 0.5, 0.5, 0.1884], ["C", 0.6667, 0.8333, 0.1884], ["C", 0.5, 1.0, 0.1884], ["C", 0.6667, 0.3333, 0.1884], ["C", 0.8333, 0.6667, 0.1884], ["C", 0.8333, 0.1667, 0.1884], ["Si", 1.0, 0.5, 0.232], ["Si", 0.1667, 0.8333, 0.232], ["Si", 0.0, 0.0, 0.232], ["Si", 0.1667, 0.3333, 0.232], ["Si", 0.3333, 0.6667, 0.232], ["Si", 0.3333, 0.1667, 0.232], ["Si", 0.5, 0.5, 0.232], ["Si", 0.6667, 0.8333, 0.232], ["Si", 0.5, 1.0, 0.232], ["Si", 0.6667, 0.3333, 0.232], ["Si", 0.8333, 0.6667, 0.232], ["Si", 0.8333, 0.1667, 0.232], ["C", 0.1667, 0.6667, 0.2465], ["C", 0.3333, 0.0, 0.2465], ["C", 0.1667, 0.1667, 0.2465], ["C", 0.3333, 0.5, 0.2465], ["C", 0.5, 0.8333, 0.2465], ["C", 0.5, 0.3333, 0.2465], ["C", 0.6667, 0.6667, 0.2465], ["C", 0.8333, 0.0, 0.2465], ["C", 0.6667, 0.1667, 0.2465], ["C", 0.8333, 0.5, 0.2465], ["C", 0.0, 0.8333, 0.2465], ["C", 0.0, 0.3333, 0.2465], ["H", 0.1667, 0.6667, 0.2712], ["H", 0.3333, 0.0, 0.2712], ["H", 0.1667, 0.1667, 0.2712], ["H", 0.3333, 0.5, 0.2712], ["H", 0.5, 0.8333, 0.2712], ["H", 0.5, 0.3333, 0.2712], ["H", 0.6667, 0.6667, 0.2712], ["H", 0.8333, 0.0, 0.2712], ["H", 0.6667, 0.1667, 0.2712], ["H", 0.8333, 0.5, 0.2712], ["H", 0.0, 0.8333, 0.2712], ["H", 0.0, 0.3333, 0.2712], ["N", 0.4598, 0.1319, 0.7948], ["O", 0.6124, 0.9902, 0.7912], ["N", 0.6918, 0.3263, 0.7248], ["N", 0.4671, 0.6398, 0.9067], ["N", 0.7944, 0.2864, 0.7908], ["O", 0.4785, 0.4554, 0.8486], ["O", 0.6836, 0.3362, 0.9622], ["O", 0.8541, 0.207, 0.7287], ["O", 0.4363, 0.6066, 0.7846], ["O", 0.024, 0.6383, 0.9014], ["O", 0.6725, 0.4847, 0.9062], ["Nb", 0.3047, 0.9807, 0.8304], ["O", 0.5908, 0.9924, 0.726], ["N", 0.2036, 0.9843, 0.8986], ["O", 0.3199, 0.1495, 0.6707], ["Nb", 0.152, 0.6533, 0.7048], ["Nb", 0.8713, 0.914, 0.9292], ["O", 0.6299, 0.4741, 0.7839], ["Nb", 0.6918, 0.1869, 0.9331], ["N", 0.1688, 0.9751, 0.7869], ["O", 0.9911, 0.9981, 0.9643], ["Hf", 0.8027, 0.9363, 0.8597], ["O", 0.9587, 0.1219, 0.7821], ["O", 0.2577, 0.5952, 0.7294], ["Nb", 0.7986, 0.7885, 0.7014], ["Hf", 0.4826, 0.7886, 0.8095], ["N", 0.8977, 0.7562, 0.9195], ["Hf", 0.9928, 0.2812, 0.8239], ["O", 0.7025, 0.8135, 0.7746], ["Hf", 0.5199, 0.3297, 0.8828], ["Nb", 0.1899, 0.9631, 0.7013], ["O", 0.4644, 0.9706, 0.8422], ["Hf", 0.9831, 0.1705, 0.6974], ["O", 0.9595, 0.6126, 0.7908], ["O", 0.679, 0.3261, 0.6672], ["Nb", 0.1704, 0.6283, 0.9306], ["O", 0.3203, 0.1392, 0.9618], ["Nb", 0.1535, 0.1678, 0.8687], ["Nb", 0.8417, 0.5448, 0.9312], ["O", 0.8607, 0.9765, 0.7237], ["Nb", 0.6122, 0.6249, 0.7575], ["O", 0.9982, 0.5236, 0.6691], ["O", 0.4837, 0.4901, 0.9629], ["Hf", 0.3492, 0.5312, 0.8668], ["O", 0.4849, 0.4705, 0.6702], ["Nb", 0.1354, 0.1296, 0.7671], ["Hf", 0.8131, 0.5057, 0.6953], ["Hf", 0.3347, 0.324, 0.6991], ["O", 0.007, 0.082, 0.8379], ["O", 0.8171, 0.1615, 0.9619], ["Nb", 0.6862, 0.175, 0.7009], ["N", 0.1924, 0.4935, 0.9081], ["N", 0.753, 0.6205, 0.7301], ["O", 0.6302, 0.0189, 0.9105], ["O", 0.5201, 0.0067, 0.67], ["O", 0.2758, 0.2898, 0.7897], ["O", 0.5029, 0.0109, 0.9619], ["Nb", 0.3233, 0.0041, 0.9319], ["O", 0.0062, 0.8593, 0.7161], ["N", 0.9862, 0.0356, 0.8971], ["N", 0.2637, 0.8562, 0.7234], ["O", 0.6107, 0.2993, 0.8428], ["O", 0.9927, 0.0042, 0.67], ["Nb", 0.5129, 0.8209, 0.6932], ["O", 0.3126, 0.6521, 0.838], ["Nb", 0.3201, 0.9865, 0.7636], ["N", 0.8211, 0.6768, 0.6695], ["N", 0.3154, 0.1542, 0.8471], ["O", 0.9853, 0.4469, 0.8421], ["O", 0.1892, 0.8417, 0.9612], ["Hf", 0.4669, 0.3263, 0.8123], ["O", 0.7876, 0.1223, 0.8423], ["O", 0.7083, 0.8538, 0.9015], ["N", 0.3416, 0.6552, 0.9591], ["Hf", 0.1072, 0.6166, 0.8177], ["O", 0.7952, 0.623, 0.9659], ["Hf", 0.2582, 0.4593, 0.7596], ["O", 0.1196, 0.4482, 0.7923], ["O", 0.6151, 0.7981, 0.8411], ["O", 0.5864, 0.7328, 0.7218], ["N", 0.9808, 0.5644, 0.7273], ["O", 0.1803, 0.339, 0.963], ["Nb", 0.6544, 0.1646, 0.8179], ["O", 0.3052, 0.8196, 0.7923], ["O", 0.3378, 0.3328, 0.9012], ["N", 0.3398, 0.6909, 0.6718], ["Nb", 0.5192, 0.8111, 0.9268], ["O", 0.6704, 0.8404, 0.9609], ["N", 0.0003, 0.5291, 0.9587], ["Nb", 0.0246, 0.8154, 0.8838], ["O", 0.8887, 0.8043, 0.8555], ["O", 0.1609, 0.8212, 0.6677], ["Hf", 0.812, 0.4641, 0.7649], ["N", 0.1662, 0.3395, 0.855], ["O", 0.1422, 0.7976, 0.8452], ["Hf", 0.7655, 0.0312, 0.7585], ["O", 0.3438, 0.8279, 0.9148], ["N", 0.1496, 0.2625, 0.7337], ["O", 0.8116, 0.3444, 0.9107], ["N", 0.1707, 0.3193, 0.6729], ["O", 0.4347, 0.4602, 0.7365], ["N", 0.6684, 0.8374, 0.6697], ["Nb", 0.3306, 0.4617, 0.9351], ["N", 0.8302, 0.1799, 0.6705], ["O", 0.4986, 0.1708, 0.9125], ["N", 0.2819, 0.1145, 0.7334]]}, "definitions": "The barrier for holes is the channel's valence edge less the insulator's, and that for electrons is the insulator's conduction edge less the channel's. By our own rule, the glass's valence edge passes over one filled level for every 20 anions, which in oxides usually puts it 0.2 to 0.7 eV under the highest, and with nitrogen can put it further. Its conduction edge passes over up to as many empty levels that are spread over fewer than ten atoms.", "run_times": ["r²SCAN and HSE06 on the channel's crystal (8 atoms): 8 s on 16 vCPUs (Intel Xeon).", "melt, quench and vibrations of the glass with PET-MAD, 6 runs (105 atoms): 1,470 to 2,579 s each on 4 vCPUs (AMD EPYC).", "r²SCAN relaxation of the glass in the DFT code, 6 runs (105 atoms): 339 to 1,140 s each on 16 vCPUs (AMD EPYC, Intel Xeon).", "levels of the glass in the DFT code, once with HSE06 and twice with dielectric-dependent PBE0, 6 runs (105 atoms): 449 to 666 s each on 16 vCPUs (AMD EPYC, Intel Xeon).", "melt and quench of the insulator on the channel with PET-MAD, 10 runs (274 atoms): 1,014 to 1,806 s each on 16 vCPUs (AMD EPYC, Intel Xeon).", "r²SCAN relaxation of the stack in the DFT code, 10 runs (370 atoms): 288 to 657 s each on 16 vCPUs (AMD EPYC, Intel Xeon)."]}